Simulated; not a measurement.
{"property": "capture of carriers at a defect's level", "host": "tetragonal SrTiO₃", "formula": "SrTiO3", "space_group": "I4/mcm", "defect": "Ru on a site of Ti", "symbol": "Ru_Ti", "level": "(+1/0)", "series": ["Capture at the levels of Ru_Ti in tetragonal SrTiO₃", "Capture at the (+1/0) level of Ru_Ti in tetragonal SrTiO₃, alone and with a neighbouring defect", "Capture at the (+1/0) level of defects on a site of Ti in tetragonal SrTiO₃", "Capture at the (+1/0) level of Ru on a cation's site, in several hosts"], "method": "Every value is calculated by DFT, and not measured, in our plane-wave PAW DFT code. Each is under its method's name: the screened hybrid HSE06; DD-r²SCAN, which is r²SCAN with a share of 1/ε∞ = 0.177 of unscreened exact exchange; the middle-range hybrid HISS; or plain r²SCAN, whose gap is too narrow. The cell has 130 sites, on r²SCAN's lattice, with one mean-value k-point and smooth cutoffs centred on 510 eV (HSE06 and HISS) and 540 eV (DD-r²SCAN and r²SCAN). Each charge's start came from a search of many sites, shapes and spins in r²SCAN and HSE06. HSE06 relaxed those starts. To find two states that a downhill path joins, one charge's structure is then given the other charge and relaxed. Each method relaxed both states at those spins, and followed each along the line through the minima, with closed shells kept unpolarised. Lower electronic states were searched for at both minima's structures, and not at the other points. The points take a looser SCF tolerance than the default, which moved a test's energy by under 0.2 meV. Where the carrier leaves its orbital on the defect, the difference of the two curves is extended as a straight line. Levels have Kumagai and Oba's correction (Phys. Rev. B 89, 195205), and count from that method's own band edges. The ions beyond the cell are added, as a second vibration that a point charge displaces, to the relaxation energies, Huang–Rhys factors, light, barriers and cross-sections. Cross-sections follow Alkauskas, Yan and Van de Walle (Phys. Rev. B 90, 075202), on each method's anharmonic curves. All take HSE06's electron–phonon coupling with the bands within 26 meV of the edge, uncorrected for the cell's charge, and a point charge's Sommerfeld factor at HSE06's harmonic mean mass. That analysis is by our own code. There is no spin–orbit coupling, dispersion term, vibrational entropy or narrowing of the gap by vibrations.", "lab_check": {"result": "This kind missed most of the marks that were set before it was compared with measurements. Only its levels passed. The figures are HSE06's, mostly for Si, Ge and GaN, and no gate oxide or silicon nitride was checked.", "levels": "Passed in HSE06 and DD-r²SCAN, and missed in the other two. 55 of 57 were found, and missed by 0.13 eV on average (10% of the gap), and by up to 0.67. DD-r²SCAN's missed by 0.13, HISS's by 0.18 and r²SCAN's by 0.28. Differences within a host missed by 0.14 eV, which is 90% of their mean size, though those over 0.2 eV had the right sign in 93% of pairs. The only three in oxides (Ga₂O₃ and ZnO) were all about 0.4 eV too shallow (34 to 71% of their depth). HSE06's gaps of GaN and AlN are 8% too narrow, and the other hybrids' 5 to 16% too wide. Oxides' gaps may be further off.", "relaxation_energies": "Missed. 20 were too large by 0.17 eV on average (53% of the measured mean), as an offset and not a factor, and the other hybrids' were larger still. In GaN about 0.07 eV of that comes from how the measured ones are defined. Changes within a host were good to 28%, and those over 0.1 eV had the right sign in 96% of pairs. Ten phonon energies were 37% too low, largely as they leave out the ions beyond the cell.", "light": "Missed. All 16 energies were too low, by 0.45 eV on average (17%; DD-r²SCAN's missed by 12% and HISS's by 11%) and by up to 1.3 in ZnO, though changes over 0.2 eV within a host all had the right sign. Ten widths in GaN were within 11% on average, but their order was unreliable.", "cross_sections": "Missed badly. 30 of 44 got a value. The 16 that release under three times their relaxation energy were off by a median factor of 10, and by up to 10⁵. The other 14 were off by a median factor of about 6,000, and by up to 10¹⁰ or more, nearly all too low, as were all 7 at attractive centres.", "barriers": "Missed. The cross-sections' own had a value for only 11, which missed by 0.02 eV on average, or as much as their size. Of the 16 classical barriers on the curves, 8 were under 0.1 eV, and the rest were 0.12 to 2.3 eV. So a high barrier or a small cross-section here doesn't show that the real capture is slow."}, "known_error": "A random sample, of 69 levels of 25 defects, was repeated in HSE06 in a cell about twice as large, at one k-point. In gaps over 2 eV the levels moved by 0.3% of the gap on average, the relaxation energies by 1.5% of their mean and the barriers by 5% of theirs. In narrower gaps those were 1.3%, 7% and 27%, the last mostly in a few cases. Cross-sections typically moved under twofold, but at worst by over 10⁵ (in Ge). By the later, fuller set of those repeats, about one in nine distances between the minima, and one in seven Huang–Rhys factors, moved by 10% or more. Searching 26 crossings in all coordinates changed their barriers by about 20% of their mean, and lowered 5 by over 0.1 eV. In a small cell, VASP's HSE06 repeated 172 sums of the two relaxation energies to 0.3% of their mean in the wider gaps, and to 0.5% in the narrower. In one more it ended in another electronic state, and was 55% higher. A barrier that rests on an extended curve is rough. Searching 47 defects again, with three times the random moves, found a state that was over 0.1 eV lower at 5 of their 154 stable charges (3%), all in oxides.", "definitions": "Q is the mass-weighted distance along the straight line from the higher charge's minimum (x = 0) to the lower's (x = 1). A charge's relaxation energy is its energy at the other's structure above its own minimum. Its phonon energy is from the cell's curvature along Q about that minimum, and its Huang–Rhys factor counts the phonons in its relaxation. A barrier on the curves is the least classical energy at which the two states meet, with the carrier at its band's edge. Tunnelling or a crossing off the line can make a real activation energy far lower, and a repulsive centre's field adds to it. Marcus's is (released − λ)²/4λ, for the mean relaxation energy λ, where the two are within twofold. A capture is inverted if it releases more than the final charge's relaxation energy. Light's energies are vertical ones, between the level and that band's edge. They're given where they lie in the gap and both charges keep the carrier on the defect, and don't show that it glows. A width is at half height, for a Gaussian. It takes one vibration along the line for all those in the cell, and so is narrower than they would give wherever soft and stiff ones both take part. A cross-section is for direct capture by many phonons alone, into one final structure, and is the coefficient over √(3kT/m), with the density-of-states mass. It leaves out capture through excited or hydrogen-like states, other vibrations, Auger capture and light, so a real one can be far larger. The carrier is taken to be in its band, though many oxides trap holes by themselves. A host's atom between the sites, with an empty site beside it, has sometimes just swung aside by about 1 Å, with its bonds whole. A small v is a vacancy.", "notes_with_values_in_HSE06_unless_they_name_another_method": ["This host has a very soft polar vibration, so its values depend more than most on the cell and the lattice.", "Some of these results are doubtful; see the notes after them."], "band_gap_eV": {"HSE06": 3.35, "DD-r²SCAN": 3.75, "HISS": 4.06, "r²SCAN": 2.3}, "level_above_valence_band_eV": {"HSE06": 1.89, "DD-r²SCAN": 2.16, "HISS": 2.13, "r²SCAN": 1.46}, "distance_between_the_minima_u½Å": {"HSE06": 1.46, "DD-r²SCAN": 1.6, "HISS": 1.43, "r²SCAN": 1.71}, "longest_move_of_an_atom_Å": {"HSE06": 0.09, "DD-r²SCAN": 0.09, "HISS": 0.1, "r²SCAN": 0.08}, "part_of_each_relaxation_energy_from_ions_beyond_the_cell_eV": 0.31, "states": [{"charge": 1, "net_spin_μB": 3, "structure_in_HSE06": "One Ru lies on a 6-fold site of Ti, with 6 O at 1.90 to 1.96 Å.", "relaxation_energy_eV": {"HSE06": 0.88, "DD-r²SCAN": 0.88, "HISS": 0.97, "r²SCAN": 0.74}, "phonon_energy_meV": {"HSE06": 47, "DD-r²SCAN": 43, "HISS": 52, "r²SCAN": 35}, "Huang_Rhys_factor": {"HSE06": 15.0, "DD-r²SCAN": 17.0, "HISS": 16.0, "r²SCAN": 16.0}}, {"charge": 0, "net_spin_μB": 2, "structure_in_HSE06": "One Ru lies on a 6-fold site of Ti, with 6 O at 1.91 to 2.01 Å.", "relaxation_energy_eV": {"HSE06": 0.89, "DD-r²SCAN": 0.89, "HISS": 1.0, "r²SCAN": 0.71}, "phonon_energy_meV": {"HSE06": 50, "DD-r²SCAN": 46, "HISS": 55, "r²SCAN": 36}, "Huang_Rhys_factor": {"HSE06": 15.0, "DD-r²SCAN": 16.0, "HISS": 16.0, "r²SCAN": 15.0}}], "electron_capture": {"reaction": "Ru_Ti(+1) + e⁻ → Ru_Ti(0)", "centre": "attractive", "energy_released_eV": {"HSE06": 1.46, "DD-r²SCAN": 1.59, "HISS": 1.93, "r²SCAN": 0.85}, "barrier_rests_on_an_extended_curve_in": "HSE06, DD-r²SCAN, HISS and r²SCAN", "barrier_on_the_curves_eV": {"HSE06": 0.09, "r²SCAN": 0.01}, "Marcus's_barrier_eV": {"HSE06": 0.09, "DD-r²SCAN": 0.14, "HISS": 0.22, "r²SCAN": 0.0}, "emitted_light_eV": {"HSE06": 0.57, "DD-r²SCAN": 0.7, "HISS": 0.92, "r²SCAN": 0.13}, "its_width_at_0_K_eV": {"HISS": 0.6}, "absorbed_light_that_frees_the_carrier_eV": {"HSE06": 2.34, "DD-r²SCAN": 2.48, "HISS": 2.9, "r²SCAN": 1.59}, "doubts_on_the_cross_section": "An attractive centre often captures much faster through its hydrogen-like states.", "direct_multiphonon_cross_section_at_300_K_cm²": {"HSE06": 6.6e-16, "DD-r²SCAN": 3e-16, "HISS": 5.3e-17, "r²SCAN": 5.6e-15}, "its_range_among_the_hybrids_in_decades": 1.1, "in_HSE06": {"coupling_eV_per_u½Å": 0.027, "coupling_taken_at": "Ru_Ti(0)", "Sommerfeld_factor_at_300_K": 1.2, "coefficient_at_300_K_cm³_per_s": 7.6e-09, "cross_section_cm²": {"150 K": 7.5e-16, "450 K": 7.1e-16}, "its_activation_energy_near_300_K_eV": 0.0}}, "hole_capture": {"reaction": "Ru_Ti(0) + h⁺ → Ru_Ti(+1)", "centre": "neutral", "energy_released_eV": {"HSE06": 1.89, "DD-r²SCAN": 2.16, "HISS": 2.13, "r²SCAN": 1.46}, "Marcus's_barrier_eV": {"HSE06": 0.29, "DD-r²SCAN": 0.45, "HISS": 0.33, "r²SCAN": 0.18}, "emitted_light_eV": {"HSE06": 1.02, "DD-r²SCAN": 1.27, "HISS": 1.16, "r²SCAN": 0.72}, "its_width_at_0_K_eV": {"HSE06": 0.55, "DD-r²SCAN": 0.54, "HISS": 0.58, "r²SCAN": 0.49}, "absorbed_light_that_frees_the_carrier_eV": {"HSE06": 2.79, "DD-r²SCAN": 3.05, "HISS": 3.13, "r²SCAN": 2.17}, "doubts_on_the_cross_section": "With the coupling at Ru_Ti(+1) instead, HSE06 gives 9.4e-18 cm², though that coupling may be another orbital's.", "direct_multiphonon_cross_section_at_300_K_cm²": {"HSE06": 3.6e-19, "DD-r²SCAN": 2.2e-20, "HISS": 1.4e-19, "r²SCAN": 3.8e-18}, "its_range_among_the_hybrids_in_decades": 1.2, "in_HSE06": {"coupling_eV_per_u½Å": 0.013, "coupling_taken_at": "Ru_Ti(0)", "Sommerfeld_factor_at_300_K": 1.0, "coefficient_at_300_K_cm³_per_s": 2.3e-12, "cross_section_cm²": {"150 K": 2.4e-19, "450 K": 7.3e-19}, "its_activation_energy_near_300_K_eV": 0.03}}, "agreement_between_methods": {"the_level_lies": {"in the gap's upper half": "HSE06, DD-r²SCAN, HISS and r²SCAN"}, "the_lower_barrier_on_the_curves_is": {"the electron's": "HSE06, DD-r²SCAN, HISS and r²SCAN"}, "the_electron's_capture_is": {"inverted": "HSE06, DD-r²SCAN, HISS and r²SCAN"}, "the_hole's_capture_is": {"inverted": "HSE06, DD-r²SCAN, HISS and r²SCAN"}, "range_of_λ_among_the_hybrids_as_percent_of_its_mean": 11}, "atoms_in_HSE06": {"orbital_that_takes_the_carrier": "By Löwdin's projections at x = 0.5 and one k-point, which can make like atoms differ, it has 61% on Ru1 (mostly d), 8% on O1 (mostly p), 7% on O2 (mostly p) and 5% on O5 (mostly p), and 1% on the half of the atoms that is furthest from the defect.", "bonds_and_near_distances_that_change_most_Å_from_+1_to_0": ["O1–Ti4 2.089 → 1.937", "Ti3–O2 2.068 → 1.928", "Ti1–O5 1.980 → 1.884", "Ti2–O6 1.977 → 1.881", "O1–Ru1 1.904 → 1.992", "Ti4–O7 1.846 → 1.929"], "columns": "atom | place at x = 0, in Å from the defect's middle | move to x = 1, in Å | moments at x = 0 and 1, in μB | Bader charges likewise", "nearest_atoms": ["Ru1 | 0.00 0.00 0.00 | 0.00 0.00 0.00 | 1.96 1.41 | 2.20 1.94", "O1 | 0.01 -0.07 1.90 | 0.00 -0.01 0.09 | 0.17 0.04 | -1.22 -1.28", "O2 | -1.39 -1.30 -0.09 | -0.07 -0.05 0.03 | 0.16 0.04 | -1.23 -1.28", "O3 | -1.29 1.42 0.03 | 0.01 0.00 0.01 | 0.16 0.18 | -1.23 -1.25", "O4 | 1.34 -1.41 -0.07 | -0.02 -0.01 0.01 | 0.12 0.15 | -1.25 -1.26", "O5 | 1.44 1.32 0.04 | 0.05 0.03 0.01 | 0.11 0.03 | -1.26 -1.27", "O6 | 0.03 0.08 -1.96 | -0.01 -0.01 -0.05 | 0.11 0.03 | -1.26 -1.27", "Sr1 | 2.74 0.00 -1.93 | 0.00 -0.01 0.00 | 0.01 0.01 | 1.64 1.64", "Sr2 | -0.03 -2.77 -1.93 | 0.00 0.00 0.00 | 0.01 0.01 | 1.64 1.64", "Sr3 | -0.03 2.77 -1.93 | 0.00 -0.01 0.01 | 0.01 0.01 | 1.64 1.64", "Sr4 | 2.73 -0.01 2.00 | -0.01 0.00 0.00 | 0.01 0.01 | 1.64 1.64", "Sr5 | -2.79 0.00 -1.93 | 0.01 -0.01 0.01 | 0.01 0.01 | 1.64 1.64", "Sr6 | -0.03 2.76 1.99 | 0.00 -0.01 0.01 | 0.01 0.01 | 1.65 1.64", "Sr7 | -0.03 -2.77 1.99 | 0.00 0.02 -0.01 | 0.01 0.01 | 1.65 1.64", "Ti1 | 2.74 2.81 0.05 | -0.03 -0.04 0.00 | 0.00 0.00 | 2.41 2.40", "Ti2 | -0.05 0.01 -3.93 | -0.01 -0.01 0.05 | 0.01 0.00 | 2.41 2.40", "Ti3 | -2.81 -2.80 0.06 | 0.04 0.04 0.00 | 0.00 0.00 | 2.40 2.40", "Ti4 | -0.06 -0.01 3.99 | 0.01 0.01 -0.06 | 0.00 0.00 | 2.40 2.40", "O7 | 0.03 0.07 5.83 | 0.00 0.00 0.02 | 0.00 0.00 | -1.33 -1.36"]}, "curves_in_HSE06": {"columns": "x | Q in u½Å | the cell's energy in eV above its own minimum, of Ru_Ti(+1) | of Ru_Ti(0). Brackets mark a point that the curve leaves out, as one charge's electrons are changing their state there or before it, and a dash one that wasn't obtained.", "points": ["-2.04 | -3.00 | 2.624 | –", "-1.53 | -2.25 | 1.418 | –", "-1.02 | -1.50 | 0.611 | –", "-0.50 | -0.73 | 0.142 | (1.155)", "0.00 | 0.00 | 0.000 | (0.582)", "0.25 | 0.37 | 0.035 | 0.335", "0.50 | 0.73 | 0.139 | 0.151", "0.75 | 1.10 | 0.315 | 0.039", "1.00 | 1.46 | 0.563 | 0.000", "1.48 | 2.17 | 1.260 | 0.152", "1.94 | 2.84 | 2.244 | 0.623", "2.38 | 3.49 | 3.511 | 1.430", "2.81 | 4.11 | (4.471) | 2.637"]}, "host_crystal": {"primitive_cell_Å": ["-5.5178 0.0000 0.0000", "0.0000 -5.5178 0.0000", "2.7589 2.7589 3.9129"], "supercell_matrix": [[-2, 1, 0], [-1, -1, 1], [2, 1, 3]], "nearest_image_Å": 12.3, "means_over_directions_in_r²SCAN": {"optical_permittivity": 5.65, "static_permittivity": 335.0, "mean_longitudinal_optical_phonon_meV": 91}, "masses_of_one_band_and_valley_in_HSE06": {"electron": {"density_of_states": 1.0, "harmonic_mean": 0.59}, "hole": {"density_of_states": 3.2, "harmonic_mean": 1.2}}}, "notes_on_the_results": {"notes_with_values_in_HSE06_unless_they_name_another_method": ["In HSE06 and DD-r²SCAN the carrier changes its orbital on the defect between the minima. The curves keep to one orbital, so barriers beyond that change are less sure.", "In the search for starts, HSE06's perfect cell of this host gained energy by distorting, and a defect's two charges may take unequal parts of that gain."]}, "run_times": ["HSE06 relaxation and search for lower electronic states in our DFT code, 3 runs (130 atoms): 27 to 37 s each on one H100.", "HSE06 in our DFT code: both charges' relaxations, the points of both curves, and the searches for lower electronic states (130 atoms): 234 s on one H100.", "HSE06 relaxation of the perfect supercell, and band edges in the primitive cell, in our DFT code (130 atoms): 22 s on one H100.", "HSE06 electron–phonon couplings with the band edges in our DFT code (130 atoms): 157 s on one H100.", "DD-r²SCAN in our DFT code: both charges' relaxations, the points of both curves, and the searches for lower electronic states (130 atoms): 330 s on one H100.", "DD-r²SCAN relaxation of the perfect supercell, and band edges in the primitive cell, in our DFT code (130 atoms): 32 s on one H100.", "HISS in our DFT code: both charges' relaxations, the points of both curves, and the searches for lower electronic states (130 atoms): 352 s on one H100.", "HISS relaxation of the perfect supercell, and band edges in the primitive cell, in our DFT code (130 atoms): 38 s on one H100.", "r²SCAN in our DFT code: both charges' relaxations, the points of both curves, and the searches for lower electronic states (130 atoms): 1,005 s on 32 vCPUs (AMD EPYC 9755).", "r²SCAN relaxation of the perfect supercell, and band edges in the primitive cell, in our DFT code (130 atoms): 18 s on 32 vCPUs (Intel Xeon)."]}